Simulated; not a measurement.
{"formula": "PbS", "space_group": "Pm-3m", "property": "band gap", "method": {"name": "HSE06, without phonons or spin–orbit coupling, but for the values that name the coupling", "program": "dft", "known_error": "In our tests HSE06 closed several narrow gaps, of up to 0.3 eV, and an optical one of 0.75 eV. A zero can also be false where the real crystal has a lower symmetry."}, "notes": ["The calculation keeps the crystal's symmetry, so it could miss a gap that needs orbitals or charges to order, or atoms to pair."], "structure": {"cell": {"a": 3.637}, "sites": [["Pb", "1a", 0, 0, 0], ["S", "1b", 0.5, 0.5, 0.5]], "relaxed_in": "r²SCAN", "starting_structure": "a calculated one from the Materials Project"}, "values": {"band_gap_eV": 0.0, "band_gap_with_spin_orbit_eV": 0.0}, "measured": ["Measured on PbS (Fm-3m): band gap 0.41 eV (powder, diffuse reflectance).", "Measured on PbS (NaCl type, Fm-3m): band gap 0.42 eV (300 K, direct).", "Measured on PbS (Fm-3m): band gap 0.4 eV (bulk)."], "ground_state": {"method": "r²SCAN", "program": "dft", "energy_above_hull_meV_per_atom": 265, "band_gap_eV": 0.0, "band_gap_with_spin_orbit_eV": 0.0, "magnetic_order": "none"}, "notes_on_the_results": {"notes": ["The valence and conduction bands overlap, by at least 0.14 eV.", "When HSE06 is made self-consistent with spin–orbit coupling, any gap is still under 0.05 eV.", "The remaining notes are on the crystal's structure and ground state.", "The crystal lies 265 meV per atom above another structure of this formula, a measured one (COD 9013402) in space group Fm-3m.", "Spin–orbit coupling takes the ground state's density of states at the Fermi level from 0.18 to 0.35 per eV per atom."]}, "run_times": {"this_property": ["HSE06 single point with band energies (2 atoms, 500 k-points, bands at 3 k-points): 8 s on 16 vCPUs (AMD EPYC).", "HSE06+SOC single point with band energies (2 atoms, 500 k-points, bands at 3 k-points): 64 s on 16 vCPUs (AMD EPYC).", "Together these used 19 vCPU-minutes."]}}